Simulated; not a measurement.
{"formula": "BaZr4(PO4)6", "space_group": "R-3", "property": "electronic permittivity and Born charges", "method": {"name": "HSE06 perturbation theory, with the ions held, on the structure from r²SCAN", "program": "dft", "known_error": "In our tests of HSE06 on 19 crystals without moments, the electronic permittivity was typically 2% from the measured one, and at worst 35% too low."}, "notes": ["The indices and the reflectance, at normal incidence, hold well below the gap and above the vibrations, and the polarisability is by Clausius and Mossotti's relation. A single permittivity is a mean over directions, and the single index and the reflectance follow from the mean electronic permittivity. The principal indices are listed lowest first, and the birefringence is their spread.", "Tensors have x along a and y in the plane of a and b, and a Born tensor is that of the atom at its site's listed position, with a row for each direction of the field. An element's sites are numbered in the structure's order.", "The structure's stability wasn't tested in HSE06.", "The remaining notes are on the crystal's structure and ground state.", "The gap in r²SCAN is typically 20 to 30% too narrow, by our tests."], "values": {"electronic_permittivity": 2.77, "refractive_index": 1.66, "principal_refractive_indices": [1.655, 1.655, 1.681], "birefringence": 0.025, "reflectance_below_the_gap": 0.062, "electronic_polarisability_Å3_per_formula_unit": 46.4, "electronic_permittivity_tensor": [[2.74, 0, 0], [0, 2.74, 0], [0, 0, 2.82]], "born_charges_e": [{"site": "Ba", "mean": 2.72, "tensor": [[2.43, -0.04, 0], [0.04, 2.43, 0], [0, 0, 3.3]]}, {"site": "Zr1", "mean": 5.54, "tensor": [[5.16, -0.06, 0], [0.06, 5.16, 0], [0, 0, 6.3]]}, {"site": "Zr2", "mean": 5.46, "tensor": [[5.61, -0.48, 0], [0.48, 5.61, 0], [0, 0, 5.17]]}, {"site": "P", "mean": 4.26, "tensor": [[4.22, 0.1, 0.63], [-0.47, 4.39, -0.09], [0.64, 0.34, 4.15]]}, {"site": "O1", "mean": -2.08, "tensor": [[-1.39, 0.6, -0.75], [0.7, -2.28, 1.33], [-0.74, 1.2, -2.58]]}, {"site": "O2", "mean": -2.18, "tensor": [[-2.05, 1.13, -0.44], [1.12, -2.42, 0.68], [-0.5, 0.8, -2.06]]}, {"site": "O3", "mean": -1.98, "tensor": [[-1.5, 0.46, 0.57], [0.48, -2.18, -0.92], [0.55, -0.93, -2.24]]}, {"site": "O4", "mean": -2.14, "tensor": [[-1.49, 0.85, 0.47], [0.96, -3.29, -1.19], [0.57, -1.18, -1.64]]}]}, "structure": {"cell": {"a": 8.673, "c": 24.121}, "sites": [["Ba", "3a", 0, 0, 0], ["Zr", "6c", 0, 0, 0.1509], ["Zr", "6c", 0, 0, 0.3522], ["P", "18f", 0.0049, 0.2885, 0.7483], ["O", "18f", -0.0201, 0.1818, 0.8013], ["O", "18f", -0.0047, 0.8129, 0.9073], ["O", "18f", 0.0733, 0.223, 0.7002], ["O", "18f", 0.0573, 0.2194, 0.3989]], "relaxed_in": "r²SCAN", "starting_structure": "a measured one from the Crystallography Open Database"}, "ground_state": {"method": "r²SCAN", "program": "dft", "energy_above_hull_meV_per_atom": 0, "magnetic_order": "none"}, "run_times": {"this_property": ["HSE06 single point (35 atoms, 9 k-points): 26 s on 16 vCPUs (AMD EPYC).", "HSE06 DFPT permittivity and Born charges with their ground state (35 atoms, 9 k-points): 6.6 min on 32 vCPUs (AMD EPYC).", "Together these used 3.6 vCPU-hours."]}}